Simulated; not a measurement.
{"formula": "In2S3", "space_group": "Cmc2_1", "property": "shifts of the vibrations at Γ with pressure", "method": {"name": "harmonic modes at Γ, from force constants by displacements in r²SCAN+rVV10, in cells with 2% less and more volume, with the shape and atoms relaxed", "program": "The DFT code, with our own scripts for the modes and their slopes", "known_error": "In our tests on 14 insulators without moments, half of 62 measured slopes, all under 10 cm⁻¹ per GPa, were met within 0.4, and nine in ten within 1.1."}, "notes": ["A Grüneisen parameter is −d ln ν/d ln V, and a slope is that times the frequency over the bulk modulus, both at zero pressure and 0 K.", "Under 50 cm⁻¹ neither a Grüneisen parameter nor a slope counts as a value, since a small error in the forces can change them much.", "In our tests, two codes' Grüneisen parameters differed by up to 0.15 for lines above 170 cm⁻¹, and mostly by up to 0.4 for those from 90 to 150, and none under 90 was compared. For a line near 90 cm⁻¹ that pressure softens fast, they were −5.9 and −4.4.", "Polar modes are taken at their transverse frequencies.", "The remaining notes are on the crystal's structure and ground state.", "The gap in r²SCAN+rVV10 is typically 20 to 30% too narrow, by our tests."], "caution": "Some of these results are doubtful; see the notes after them.", "values": {"highest_mode_slope_cm-1_per_GPa": 5.5, "highest_mode_gruneisen_parameter": 0.53, "least_gruneisen_parameter_of_modes_from_50_cm-1": 0.0, "modes": [{"frequency_cm-1": 41, "symmetry": "A2", "allowed_in": "Raman", "gruneisen_parameter": null, "slope_cm-1_per_GPa": null, "kinetic_energy_and_motion": "In 80%, S 20%"}, {"frequency_cm-1": 43, "symmetry": "A1", "allowed_in": "Raman and infrared", "gruneisen_parameter": null, "slope_cm-1_per_GPa": null, "kinetic_energy_and_motion": "In 80%, S 20%"}, {"frequency_cm-1": 49, "symmetry": "B2", "allowed_in": "Raman and infrared", "gruneisen_parameter": null, "slope_cm-1_per_GPa": null, "kinetic_energy_and_motion": "In 73%, S 27%"}, {"frequency_cm-1": 71, "symmetry": "A2", "allowed_in": "Raman", "gruneisen_parameter": 0.0, "slope_cm-1_per_GPa": 0.0, "kinetic_energy_and_motion": "In 86%"}, {"frequency_cm-1": 78, "symmetry": "B1", "allowed_in": "Raman and infrared", "gruneisen_parameter": 0.2, "slope_cm-1_per_GPa": 0.6, "kinetic_energy_and_motion": "In 85%"}, {"frequency_cm-1": 78, "symmetry": "B2", "allowed_in": "Raman and infrared", "gruneisen_parameter": 0.2, "slope_cm-1_per_GPa": 0.4, "kinetic_energy_and_motion": "In 85%"}, {"frequency_cm-1": 106, "symmetry": "A1", "allowed_in": "Raman and infrared", "gruneisen_parameter": 1.7, "slope_cm-1_per_GPa": 5.1, "kinetic_energy_and_motion": "In 81%, S 19%"}, {"frequency_cm-1": 112, "symmetry": "A1", "allowed_in": "Raman and infrared", "gruneisen_parameter": 0.3, "slope_cm-1_per_GPa": 0.9, "kinetic_energy_and_motion": "In 71%, S 29%"}, {"frequency_cm-1": 157, "symmetry": "B2", "allowed_in": "Raman and infrared", "gruneisen_parameter": 0.5, "slope_cm-1_per_GPa": 2.3, "kinetic_energy_and_motion": "In 77%, S 23%"}, {"frequency_cm-1": 161, "symmetry": "B1", "allowed_in": "Raman and infrared", "gruneisen_parameter": 0.8, "slope_cm-1_per_GPa": 3.8, "kinetic_energy_and_motion": "S 90%; stretches In–S"}, {"frequency_cm-1": 173, "symmetry": "A2", "allowed_in": "Raman", "gruneisen_parameter": 0.85, "slope_cm-1_per_GPa": 4.2, "kinetic_energy_and_motion": "S 99%"}, {"frequency_cm-1": 184, "symmetry": "A1", "allowed_in": "Raman and infrared", "gruneisen_parameter": 0.92, "slope_cm-1_per_GPa": 4.9, "kinetic_energy_and_motion": "S 96%; stretches In–S"}, {"frequency_cm-1": 198, "symmetry": "A1", "allowed_in": "Raman and infrared", "gruneisen_parameter": 0.61, "slope_cm-1_per_GPa": 3.5, "kinetic_energy_and_motion": "S 80%, In 20%; stretches In–S"}, {"frequency_cm-1": 211, "symmetry": "B2", "allowed_in": "Raman and infrared", "gruneisen_parameter": 1.42, "slope_cm-1_per_GPa": 8.7, "kinetic_energy_and_motion": "S 88%"}, {"frequency_cm-1": 221, "symmetry": "B2", "allowed_in": "Raman and infrared", "gruneisen_parameter": 0.31, "slope_cm-1_per_GPa": 2.0, "kinetic_energy_and_motion": "S 67%, In 33%"}, {"frequency_cm-1": 235, "symmetry": "B1", "allowed_in": "Raman and infrared", "gruneisen_parameter": 0.89, "slope_cm-1_per_GPa": 6.0, "kinetic_energy_and_motion": "S 81%, In 19%; stretches In–S"}, {"frequency_cm-1": 243, "symmetry": "A1", "allowed_in": "Raman and infrared", "gruneisen_parameter": 0.78, "slope_cm-1_per_GPa": 5.5, "kinetic_energy_and_motion": "S 65%, In 35%"}, {"frequency_cm-1": 243, "symmetry": "A2", "allowed_in": "Raman", "gruneisen_parameter": 1.01, "slope_cm-1_per_GPa": 7.1, "kinetic_energy_and_motion": "S 82%, In 18%; stretches In–S"}, {"frequency_cm-1": 257, "symmetry": "B2", "allowed_in": "Raman and infrared", "gruneisen_parameter": 0.38, "slope_cm-1_per_GPa": 2.8, "kinetic_energy_and_motion": "S 90%; stretches In–S"}, {"frequency_cm-1": 287, "symmetry": "B2", "allowed_in": "Raman and infrared", "gruneisen_parameter": 0.53, "slope_cm-1_per_GPa": 4.4, "kinetic_energy_and_motion": "S 75%, In 25%; stretches In–S"}, {"frequency_cm-1": 291, "symmetry": "A1", "allowed_in": "Raman and infrared", "gruneisen_parameter": 0.39, "slope_cm-1_per_GPa": 3.3, "kinetic_energy_and_motion": "S 81%, In 19%"}, {"frequency_cm-1": 308, "symmetry": "A1", "allowed_in": "Raman and infrared", "gruneisen_parameter": 0.44, "slope_cm-1_per_GPa": 3.9, "kinetic_energy_and_motion": "S 92%; stretches In–S"}, {"frequency_cm-1": 310, "symmetry": "B2", "allowed_in": "Raman and infrared", "gruneisen_parameter": 0.49, "slope_cm-1_per_GPa": 4.4, "kinetic_energy_and_motion": "S 95%; stretches In–S"}, {"frequency_cm-1": 314, "symmetry": "A2", "allowed_in": "Raman", "gruneisen_parameter": 0.57, "slope_cm-1_per_GPa": 5.1, "kinetic_energy_and_motion": "S 84%, In 16%; stretches In–S"}, {"frequency_cm-1": 315, "symmetry": "B1", "allowed_in": "Raman and infrared", "gruneisen_parameter": 0.64, "slope_cm-1_per_GPa": 5.8, "kinetic_energy_and_motion": "S 85%; stretches In–S"}, {"frequency_cm-1": 360, "symmetry": "A1", "allowed_in": "Raman and infrared", "gruneisen_parameter": 0.55, "slope_cm-1_per_GPa": 5.8, "kinetic_energy_and_motion": "S 88%; stretches In–S"}, {"frequency_cm-1": 360, "symmetry": "B2", "allowed_in": "Raman and infrared", "gruneisen_parameter": 0.53, "slope_cm-1_per_GPa": 5.5, "kinetic_energy_and_motion": "S 90%; stretches In–S"}], "bulk_modulus_GPa": 35, "percent_change_of_axes_for_1_percent_of_volume": {"a": 0.1, "b": 0.74, "c": 0.16}}, "measured": ["Measured on In2S3 (I41/amd): bulk modulus 57 GPa (powder, 300 K, synchrotron X-ray diffraction in a diamond anvil cell)."], "structure": {"cell": {"a": 3.947, "b": 18.92, "c": 6.377}, "sites": [["In", "4a", 0, 0.1125, 0], ["In", "4a", 0, 0.3326, 0.0503], ["S", "4a", 0, 0.1019, 0.3769], ["S", "4a", 0, 0.2262, 0.7887], ["S", "4a", 0, 0.4382, 0.3229]], "relaxed_in": "r²SCAN+rVV10", "starting_structure": "a calculated one from the Alexandria database"}, "ground_state": {"method": "r²SCAN+rVV10", "program": "dft", "energy_above_hull_meV_per_atom": 20, "magnetic_order": "none"}, "notes_on_the_results": {"notes": ["In its harmonic spectrum, by frozen waves, a mode at Γ or on the zone's boundary is too soft, beside the calculation's noise, to be sure of its frequency or that it's real.", "The remaining notes are on the crystal's structure and ground state.", "The crystal lies 20 meV per atom above another structure of this formula, a measured one (COD 4000813) in space group I4_1/amd."]}, "run_times": {"this_property": ["r²SCAN+rVV10 relaxation in a fixed cell, 6 runs (10 atoms, 200 k-points): from 10 s (2 steps) to 23 s (6 steps) on 16 vCPUs (AMD EPYC), summing to 97 s.", "r²SCAN+rVV10 finite-difference Γ-point phonons with their ground state, 3 runs (10 atoms, 60 k-points): 58 s to 1.9 min each on 16 vCPUs (Intel Xeon), summing to 4.6 min.", "Together these used 1.7 vCPU-hours."]}}